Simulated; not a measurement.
{"formula": "Dy2ZnS4", "space_group": "Pnma", "property": "elastic stiffness", "method": {"name": "r²SCAN, from the stresses under strains of about 1% with the atoms relaxed, at 0 K", "program": "our DFT code", "known_error": "In our tests of r²SCAN on semiconductors and insulators without moments, the bulk modulus was typically 6% from the measured one (167 crystals), and the shear modulus 4%, mostly too high (57)."}, "notes": ["The constants are the independent ones, in Voigt's notation, with x along a and y in the plane of a and b.", "The first three moduli are a polycrystal's, as Hill's means of Reuss's and Voigt's bounds, and they give the sound speeds and the Debye temperature. The hydrostatic bulk modulus is a single crystal's, in the limit of zero pressure. The minimum conductivity is Cahill's estimate of what vibrations alone would carry in the same solid fully disordered, at high temperature, and isn't the crystal's.", "An elastically stable crystal can still have unstable vibrations.", "With 4f held in the core, any softening from those electrons' order or their response to a strain is left out. In our tests on 19 such crystals of trivalent lanthanides, eight of them elements, the bulk modulus was typically 4% from the measured one.", "The remaining notes are on the crystal's structure and ground state.", "Dy is calculated as trivalent, with its 4f electrons held in the core, so their moment and levels are left out. Its PAW file is pslibrary's, regenerated with an added f projector that was set by agreement with VASP.", "The gap in r²SCAN is usually too narrow, but the 4f levels that are left out, above all Pr's and Tb's, can really lie inside a wide gap, and make the real one narrower still."], "caution": "The crystal's structure or ground state is in some doubt; see the notes after the results.", "structure": {"cell": {"a": 13.49, "b": 7.879, "c": 6.301}, "sites": [["Dy", "4a", 0, 0, 0], ["Dy", "4c", 0.2336, 0.25, 0.4939], ["Zn", "4c", 0.4081, 0.25, 0.911], ["S", "4c", 0.069, 0.25, 0.7419], ["S", "4c", 0.4098, 0.25, 0.2731], ["S", "8d", 0.1681, 0.5154, 0.2454]], "relaxed_in": "r²SCAN", "starting_structure": "a calculated one from the Materials Project"}, "values": {"bulk_modulus_GPa": 72.0, "shear_modulus_GPa": 30.1, "young_modulus_GPa": 79.2, "poisson_ratio": 0.32, "elastically_stable": true, "elastic_constants_GPa": {"C11": 101, "C12": 52.4, "C13": 52.4, "C22": 112, "C23": 52.7, "C33": 123, "C44": 31.6, "C55": 31.1, "C66": 29.0}, "density_g_per_cm3": 5.14, "hydrostatic_bulk_modulus_GPa": 71.8, "bulk_modulus_bounds_GPa": [71.8, 72.3], "shear_modulus_bounds_GPa": [30.0, 30.2], "universal_anisotropy_index": 0.04, "bulk_over_shear_modulus": 2.39, "young_moduli_along_x_y_z_GPa": [68.9, 77.5, 87.7], "linear_compressibilities_along_x_y_z_per_TPa": [5.53, 4.56, 3.83], "longitudinal_sound_speed_km_per_s": 4.67, "transverse_sound_speed_km_per_s": 2.42, "mean_sound_speed_km_per_s": 2.71, "debye_temperature_K": 280, "minimum_lattice_thermal_conductivity_W_per_m_K": 0.64}, "ground_state": {"method": "r²SCAN", "program": "our DFT code", "energy_above_hull_meV_per_atom": 19, "magnetic_order_without_4f_moments": "none"}, "notes_on_the_results": {"notes": ["The remaining notes are on the crystal's structure and ground state.", "Learned potentials relaxed some other structures of this formula and put them higher, and DFT didn't calculate them, so one may still be lower."]}, "run_times": {"this_property": ["Our DFT code, r²SCAN relaxation in a fixed cell for the elastic constants, 7 runs (28 atoms, 36 k-points): from 12 s (2 steps) to 34 s (5 steps) on 16 vCPUs (AMD EPYC), summing to 2.7 min."]}}